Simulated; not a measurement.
{"formula": "VS", "space_group": "P-6m2", "property": "relaxed structure and formation energy", "method": {"name": "r²SCAN", "program": "dft", "known_error": "On magnetic metals in our tests, it missed measured formation enthalpies by 0.08 eV per atom and volumes by 2% on average. Its competing phases and elements may have used any of our builds. Put on one zero, their energies agreed within 0.13 meV per atom in nine of ten, but about one magnetic run in fifty ended in another state."}, "notes": ["A learned potential took the relaxation's first steps, and DFT finished it. No distortion of lower symmetry was looked for, except any that an order of spins or orbitals brings, so the crystal may be unstable against one.", "The hull is built from a list of measured and predicted phases of these elements, in the same method. Most of those were relaxed by a learned potential and then loosely by DFT, which in a few left the potential's cell as it was.", "In our tests the cohesive energies of 22 transition metals missed by 0.4 eV per atom on average, and a compound carries its elements' errors in proportion.", "The states at the Fermi level are averaged over about 0.1 eV.", "The formation energy is relative to bcc V and orthorhombic S₈.", "Without a U, r²SCAN can turn an insulating sulfide or selenide with moments into a metal, as r²SCAN did GaV₄S₈ in our tests, though most such metals had no gap in HSE06 either."], "caution": "Some of these results are doubtful; see the notes after them.", "values": {"formation_energy_eV_per_atom": -1.008, "energy_above_hull_meV_per_atom": 312, "cohesive_energy_eV_per_atom": 4.82, "band_gap_eV": 0.0, "states_at_fermi_level_per_eV_per_atom": 0.72, "unenhanced_sommerfeld_coefficient_mJ_per_K2_per_mol_of_atoms": 1.69, "density_g_per_cm3": 5.19, "volume_Å3_per_atom": 13.27, "magnetic_order": "antiferromagnetic", "kind_of_order_is_decided_in_this_method": true, "net_moment_μB_per_formula_unit": 0.0, "dimensions_of_bonding": 3, "is_polar": false, "nearest_neighbours_Å": {"V–S": 2.39}, "neighbours": {"V": "6 S at 2.39 Å and 8 V (2 at 3.08 and 6 at 3.15 Å) [VS₆ trigonal prism]", "S": "6 V at 2.39 Å"}, "lowest_mixture_of_other_formulas": [{"formula": "V7S8", "space_group": "C2/m", "share_of_atoms": 0.882, "formation_energy_eV_per_atom": -1.297, "structure_is_from": "the Materials Project"}, {"formula": "V3S", "space_group": "P4_2/nbc", "share_of_atoms": 0.118, "formation_energy_eV_per_atom": -0.628, "structure_is_from": "the Materials Project"}], "energy_above_that_mixture_meV_per_atom": 211}, "measured": ["Measured on VS (phase not stated): density 4.89 g/cm³ (specific gravity).", "Measured on VS (phase not stated): density 4.89 g/cm³.", "Measured on VS (B8, P63/mmc): formation enthalpy -188 kJ/mol (298 K).", "Measured on VS (phase not stated): formation enthalpy -45 kcal/mol (298 K).", "Measured on VS (P63/mmc): volume 14.21 Å³/atom (diffraction)."], "structure": {"cell": {"a": 3.154, "c": 3.081}, "sites": [["V", "1a", 0, 0, 0], ["S", "1d", "1/3", "2/3", 0.5]], "relaxed_in": "r²SCAN", "before_relaxation": {"source": "a calculated one from the Open Quantum Materials Database", "space_group": "P-6m2", "cell": {"a": 3.148, "c": 3.08}, "sites": [["V", "1a", 0, 0, 0], ["S", "1d", "1/3", "2/3", 0.5]]}}, "notes_on_the_results": {"notes": ["Through its 6 S, V shares faces with 2 V, edges with 6 V, and corners with 12 V (V–S–V 135°).", "The crystal lies 312 meV per atom above another structure of this formula, one from the Materials Project in space group P6_3/mmc. That structure has a formation energy of −1.319 eV per atom and 15.7 Å³ per atom, and is listed with 4 atoms in its primitive cell. On its own mesh of k-points, that structure's gap is 1.2 eV in r²SCAN (a full calculation may find another magnetic order, and a gap that differs by about 1 eV).", "Another structure of this formula, one from the Materials Project in space group Cmcm, lies 312 meV per atom below the crystal.", "DFT often gives a metal weak moments that the real one lacks, so this one's may not be real.", "In its magnetic order, a distortion strains the crystal by up to 0.6%, which is averaged out in the structure that is given."]}, "run_times": {"relaxation_and_ground_state": ["The learned potential PET-OMat, first guess at the structure, which DFT may not use (2 atoms): 10 s on 4 vCPUs (Intel Xeon).", "r²SCAN single point, 10 runs: from 5 s (2 atoms, 15×15×15 k-mesh, light settings) to 24 s (4 atoms, 2,048 k-points, spin-polarised, light settings) on 4 vCPUs (AMD EPYC), summing to 1.9 min.", "r²SCAN single point (8 atoms, 960 k-points, spin-polarised, light settings): 10 s on 16 vCPUs (AMD EPYC).", "r²SCAN relaxation (2 atoms, 16×16×16 k-mesh, spin-polarised, 6 steps): 17 s on 4 vCPUs (AMD EPYC).", "r²SCAN relaxation, 4 runs (spin-polarised): from 9 s (4 atoms, 720 k-points, 6 steps) to 23 s (4 atoms, 4,752 k-points, 6 steps) on 16 vCPUs (AMD EPYC), summing to 66 s.", "r²SCAN single point with band energies (4 atoms, 4,752 k-points, bands at 636 k-points, spin-polarised): 17 s on 16 vCPUs (AMD EPYC).", "Together these used 34 vCPU-minutes."]}}